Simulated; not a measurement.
{"material": "amorphous SiO₂/largely crystalline HfO₂ with an oxide layer of 50% B and 50% Sr", "family": "dipole layers between amorphous silica and largely crystalline hafnia", "design": {"dopant": "B", "codopant": "Sr", "share": 50}, "added_cations_1e14_per_cm2": {"B": 3.63, "Sr": 3.63}, "method": "Learned potentials made this structure. NEP89 quenched the two films, and PET-MAD relaxed them, and then, with every mass set to 25 u, melted the middle of the stack at 5000 K, held it at 3200 K for 4.5 ps, cooled it to 1400 K in 9 ps and then to 100 K, and relaxed it. r²SCAN at 500 eV (PAW, Γ point, dipole correction) then relaxed it for up to 12 steps, towards 0.12 eV/Å. Atoms tagged 0 stayed where the potentials put them, and those tagged 2 moved as one body. The undoped stacks' and crystalline oxides' values were calculated beforehand in the DFT code, with the same PAW files. A threshold shift is the vacuum step of a blank, which is the same stack with a layer of HfO₂, less this stack's.", "check_against_measurements": "This method missed its check: for six elements, differences between mean shifts were 0.32 V off, where 0.25 was allowed and predicting no change gives 0.44. That supports a large change's direction, and not its size. The other quantities are unchecked. No measured shift was compared for B. Measured with Sr alone, in other stacks: the most negative of five caps of unknown dose (Kirsch et al., Applied Physics Letters, 2008), whose shifts were 0.25 to 0.6 V in size (Sivasubramani et al., VLSI Symposium 2007).", "limits": "There is no silicon channel, gate metal or fixed charge, and the layer was put at the interface by hand. The potentials have no explicit long-range electrostatics. PET-MAD's energies favour large dipoles more than r²SCAN's do, so it probably exaggerates differences between layers. The slab's free faces can set its gap. The melt's height is fixed by an assumed volume for each oxide, which the added thickness mostly repeats.", "note": "This is one small glass. Its step scatters from glass to glass by 0.6 to 1.2 V, depending on the layer, so only the mean of many is a prediction. A state's shares are as the DFT code divides it among the atoms, and another division would give other shares.", "zero_of_the_shifts": "The blank only adds HfO₂ to HfO₂, which should shift nothing, yet its vacuum step lies 0.26 ± 0.05 V from that of the stack with no layer, for an unknown cause. So the zero of these shifts is unsure by about that much, and those from the blank were mostly more negative than the measured ones.", "threshold_shift_of_all_cells_V": {"mean": -0.779, "standard_error": 0.09, "cells": 127, "mean_from_the_stack_with_no_layer": -0.516}, "r2SCAN": {"vacuum_step_hafnia_less_silica_eV": 1.977, "slab_gap_eV": 2.399, "highest_filled_state_shares": {"O": 0.95, "Si": 0.0, "Hf": 0.05, "B": 0.0, "Sr": 0.0}, "lowest_empty_state_shares": {"O": 0.73, "Si": 0.26, "Hf": 0.0, "B": 0.0, "Sr": 0.0}, "threshold_shift_V": -3.366, "largest_force_left_eV_per_angstrom": 0.12, "dopants": {"B": {"effective_coordination_number": 3.19, "oxygen_bond_angstrom": 1.402, "share_of_its_oxygens_on_Si": 0.0, "share_of_its_oxygens_on_Hf": 0.75}, "Sr": {"effective_coordination_number": 4.71, "oxygen_bond_angstrom": 2.487, "share_of_its_oxygens_on_Si": 0.06, "share_of_its_oxygens_on_Hf": 0.76}}, "Si_O_Si_bridges": 48, "oxygens_on_one_Si": 0, "O_O_bonds": 0}, "structure_from_the_learned_potentials": {"cell_angstrom": [10.5, 10.5, 29.0], "elements": "O O O Si O O Si Si O O O O O O Si O O Si Si O O O Si O O Si Si Si Si O O O Si Si O O O O O O O O O Si O Si O O O O O O Si Si Si O Si O Si O Si O O Si O Si Si O O O O O O O Hf O O O Hf O O O Hf O O O O Hf Hf Hf O Hf Hf Hf O Hf Hf O Hf O Hf Hf O O O Hf Hf O O O O O Hf O O O Hf O O O Hf Hf O Hf O Hf Hf O O O O O O O O O Hf O O O O O O O B O O O O Sr O B O O Sr B Sr B O O Sr O", "tags": "001010111011001110000110000011110101011110001100110011000111111100001100212122211211121222112121112111212212211112122212222121111112221122221212111111111111111111", "positions_angstrom": [[1.993, 1.491, 8.896], [4.124, 2.274, 7.499], [4.673, 0.791, 15.928], [9.264, 4.665, 5.975], [8.849, 9.239, 10.294], [5.684, 2.677, 5.468], [4.708, 10.068, 9.517], [3.804, 3.966, 11.221], [7.914, 1.079, 10.174], [8.797, 4.752, 7.529], [7.395, 8.293, 12.23], [0.942, 5.695, 9.672], [2.145, 7.383, 7.959], [10.11, 0.345, 8.651], [6.498, 5.281, 10.617], [10.086, 8.716, 12.556], [3.535, 3.58, 9.695], [0.971, 0.713, 7.888], [4.201, 2.12, 5.893], [4.209, 0.537, 5.531], [8.827, 8.846, 5.984], [3.854, 2.628, 12.148], [8.65, 10.457, 9.23], [0.707, 1.694, 6.606], [6.186, 9.282, 5.964], [2.077, 8.446, 6.726], [9.853, 7.606, 6.294], [4.667, 9.713, 6.352], [4.662, 1.3, 11.756], [4.805, 8.105, 12.193], [7.916, 5.104, 11.415], [6.608, 4.572, 9.173], [0.854, 7.152, 8.924], [8.965, 3.87, 11.227], [7.365, 2.613, 7.598], [5.224, 4.702, 11.41], [4.688, 10.034, 7.94], [3.47, 9.277, 10.236], [0.672, 6.474, 12.192], [0.827, 8.19, 10.189], [3.991, 0.032, 12.522], [10.065, 7.369, 7.92], [2.804, 2.816, 5.32], [7.881, 3.848, 8.516], [4.664, 1.072, 10.146], [7.729, 1.34, 11.765], [1.689, 9.894, 7.331], [1.978, 3.761, 7.597], [0.008, 4.101, 11.599], [6.255, 6.832, 10.329], [3.549, 8.567, 6.051], [7.71, 10.076, 7.988], [3.562, 9.105, 11.855], [1.074, 5.251, 11.235], [2.926, 2.761, 8.466], [8.186, 3.61, 5.301], [1.425, 3.113, 6.212], [6.021, 9.382, 10.213], [8.708, 9.187, 11.902], [8.407, 0.124, 12.58], [6.127, 8.128, 11.237], [8.448, 2.704, 12.224], [6.192, 1.366, 12.255], [0.826, 8.017, 11.803], [9.304, 6.249, 5.558], [7.235, 2.443, 5.976], [7.643, 9.903, 6.377], [7.726, 0.898, 5.685], [8.905, 3.417, 9.688], [2.559, 4.849, 11.705], [0.268, 4.088, 5.641], [0.856, 7.983, 5.743], [8.291, 4.853, 23.646], [4.235, 8.407, 20.02], [1.747, 3.1, 23.27], [9.35, 4.913, 20.038], [8.289, 1.354, 23.642], [0.275, 10.102, 21.885], [9.662, 8.351, 22.171], [10.478, 3.13, 18.474], [1.688, 0.485, 18.063], [0.273, 3.103, 21.883], [6.385, 1.374, 17.21], [6.746, 1.871, 19.573], [1.503, 6.401, 16.399], [2.998, 10.108, 21.687], [8.254, 2.235, 17.619], [1.748, 10.101, 23.272], [1.748, 6.6, 23.266], [6.998, 6.601, 23.274], [4.325, 4.924, 20.07], [5.233, 3.159, 19.498], [4.414, 8.353, 22.168], [10.207, 1.259, 17.844], [3.042, 8.353, 23.638], [2.968, 10.13, 19.556], [8.115, 6.176, 18.933], [10.163, 7.049, 18.458], [6.994, 3.101, 23.271], [5.076, 2.929, 17.568], [0.476, 4.968, 17.584], [8.165, 9.893, 19.5], [0.599, 1.352, 23.698], [3.89, 9.621, 17.882], [3.042, 4.851, 23.636], [9.661, 1.351, 22.171], [3.033, 6.477, 19.612], [5.85, 8.355, 23.699], [5.524, 3.1, 21.88], [4.241, 5.769, 14.939], [1.696, 5.251, 19.083], [1.573, 8.225, 19.442], [8.506, 3.114, 19.496], [3.0, 6.603, 21.682], [7.151, 1.403, 15.446], [5.526, 6.603, 21.884], [4.409, 1.351, 22.171], [0.601, 4.854, 23.696], [4.022, 6.812, 17.886], [8.249, 10.102, 21.687], [6.997, 10.102, 23.27], [9.66, 4.852, 22.171], [8.292, 8.351, 23.644], [3.314, 7.155, 16.041], [0.601, 8.349, 23.697], [5.572, 8.292, 18.218], [2.92, 0.076, 16.349], [6.952, 6.996, 17.346], [9.764, 8.622, 20.085], [9.392, 1.183, 19.933], [7.714, 8.312, 15.42], [8.248, 6.602, 21.688], [0.276, 6.601, 21.877], [5.85, 4.851, 23.695], [4.071, 1.303, 19.964], [6.633, 6.246, 15.036], [4.413, 4.851, 22.166], [5.848, 1.351, 23.697], [2.995, 3.097, 21.683], [3.04, 1.353, 23.646], [6.929, 4.499, 19.217], [8.246, 3.105, 21.686], [10.338, 1.763, 15.885], [5.528, 10.102, 21.878], [0.216, 7.961, 19.323], [5.347, 8.144, 16.056], [2.103, 1.644, 15.29], [9.325, 9.936, 17.856], [1.212, 3.727, 16.008], [6.263, 9.936, 14.489], [2.181, 8.598, 12.439], [1.029, 2.411, 15.7], [2.526, 8.907, 15.419], [6.586, 10.069, 18.117], [3.849, 3.316, 15.457], [6.729, 7.419, 15.89], [9.885, 8.101, 16.216], [5.61, 5.38, 14.805], [9.001, 5.23, 17.247], [5.889, 4.096, 14.528], [8.152, 3.586, 15.434], [7.191, 8.038, 19.559]]}, "structure_after_r2SCAN": {"cell_angstrom": [10.5, 10.5, 29.0], "elements": "O O O Si O O Si Si O O O O O O Si O O Si Si O O O Si O O Si Si Si Si O O O Si Si O O O O O O O O O Si O Si O O O O O O Si Si Si O Si O Si O Si O O Si O Si Si O O O O O O O Hf O O O Hf O O O Hf O O O O Hf Hf Hf O Hf Hf Hf O Hf Hf O Hf O Hf Hf O O O Hf Hf O O O O O Hf O O O Hf O O O Hf Hf O Hf O Hf Hf O O O O O O O O O Hf O O O O O O O B O O O O Sr O B O O Sr B Sr B O O Sr O", "tags": "001010111011001110000110000011110101011110001100110011000111111100001100212122211211121222112121112111212212211112122212222121111112221122221212111111111111111111", "positions_angstrom": [[1.993, 1.491, 8.896], [4.124, 2.274, 7.499], [4.744, 0.814, 15.916], [9.264, 4.665, 5.975], [8.812, 9.233, 10.289], [5.684, 2.677, 5.468], [4.68, 10.084, 9.526], [3.784, 3.985, 11.214], [7.908, 1.09, 10.164], [8.797, 4.752, 7.529], [7.338, 8.256, 12.208], [0.922, 5.7, 9.66], [2.145, 7.383, 7.959], [10.11, 0.345, 8.651], [6.489, 5.279, 10.606], [10.023, 8.719, 12.538], [3.521, 3.602, 9.676], [0.971, 0.713, 7.888], [4.201, 2.12, 5.893], [4.209, 0.537, 5.531], [8.827, 8.846, 5.984], [3.776, 2.638, 12.11], [8.643, 10.459, 9.244], [0.707, 1.694, 6.606], [6.186, 9.282, 5.964], [2.077, 8.446, 6.726], [9.853, 7.606, 6.294], [4.667, 9.713, 6.352], [4.63, 1.333, 11.744], [4.722, 8.085, 12.15], [7.912, 5.102, 11.383], [6.609, 4.582, 9.15], [0.854, 7.152, 8.924], [8.971, 3.872, 11.225], [7.365, 2.613, 7.598], [5.222, 4.675, 11.374], [4.688, 10.034, 7.94], [3.426, 9.312, 10.224], [0.66, 6.51, 12.173], [0.8, 8.203, 10.168], [3.992, 0.053, 12.502], [10.065, 7.369, 7.92], [2.804, 2.816, 5.32], [7.881, 3.848, 8.516], [4.638, 1.095, 10.123], [7.702, 1.354, 11.764], [1.689, 9.894, 7.331], [1.978, 3.761, 7.597], [0.01, 4.12, 11.592], [6.21, 6.824, 10.312], [3.549, 8.567, 6.051], [7.71, 10.076, 7.988], [3.517, 9.139, 11.855], [1.064, 5.278, 11.236], [2.926, 2.761, 8.466], [8.186, 3.61, 5.301], [1.425, 3.113, 6.212], [5.983, 9.379, 10.212], [8.635, 9.169, 11.903], [8.309, 0.102, 12.569], [6.062, 8.114, 11.232], [8.481, 2.686, 12.195], [6.161, 1.469, 12.197], [0.779, 8.056, 11.793], [9.304, 6.249, 5.558], [7.235, 2.443, 5.976], [7.643, 9.903, 6.377], [7.726, 0.898, 5.685], [8.912, 3.424, 9.676], [2.566, 4.914, 11.663], [0.268, 4.088, 5.641], [0.856, 7.983, 5.743], [8.35, 4.884, 23.616], [4.304, 8.437, 19.979], [1.806, 3.131, 23.24], [9.438, 4.944, 19.998], [8.348, 1.385, 23.612], [0.335, 10.132, 21.855], [9.721, 8.382, 22.142], [10.559, 3.145, 18.461], [1.758, 0.489, 18.009], [0.333, 3.134, 21.853], [6.479, 1.404, 17.205], [6.82, 1.873, 19.53], [1.579, 6.413, 16.347], [3.058, 10.139, 21.657], [8.333, 2.268, 17.593], [1.807, 10.132, 23.243], [1.807, 6.631, 23.236], [7.058, 6.632, 23.244], [4.392, 4.953, 20.027], [5.3, 3.177, 19.494], [4.473, 8.384, 22.139], [10.29, 1.277, 17.828], [3.101, 8.384, 23.609], [3.042, 10.147, 19.527], [8.178, 6.209, 18.959], [10.243, 7.075, 18.442], [7.054, 3.132, 23.241], [5.184, 2.968, 17.549], [0.545, 4.986, 17.595], [8.218, 9.932, 19.484], [0.658, 1.383, 23.669], [3.966, 9.633, 17.837], [3.101, 4.882, 23.607], [9.721, 1.382, 22.141], [3.11, 6.505, 19.597], [5.91, 8.386, 23.669], [5.583, 3.131, 21.851], [4.316, 5.757, 14.889], [1.771, 5.29, 19.073], [1.637, 8.267, 19.419], [8.587, 3.143, 19.476], [3.059, 6.634, 21.653], [7.24, 1.413, 15.424], [5.585, 6.634, 21.854], [4.468, 1.382, 22.141], [0.66, 4.885, 23.666], [4.09, 6.836, 17.85], [8.309, 10.133, 21.658], [7.056, 10.132, 23.241], [9.719, 4.883, 22.142], [8.351, 8.382, 23.614], [3.393, 7.144, 16.007], [0.66, 8.38, 23.667], [5.644, 8.31, 18.187], [3.0, 0.07, 16.316], [7.072, 7.031, 17.322], [9.82, 8.654, 20.051], [9.466, 1.206, 19.889], [7.803, 8.238, 15.315], [8.307, 6.632, 21.658], [0.335, 6.632, 21.847], [5.909, 4.882, 23.666], [4.142, 1.327, 19.913], [6.724, 6.143, 15.07], [4.472, 4.882, 22.137], [5.907, 1.382, 23.667], [3.054, 3.128, 21.654], [3.1, 1.384, 23.617], [7.006, 4.524, 19.207], [8.305, 3.136, 21.657], [10.411, 1.809, 15.863], [5.587, 10.133, 21.848], [0.287, 7.996, 19.304], [5.45, 8.104, 16.008], [2.175, 1.641, 15.247], [9.374, 9.974, 17.824], [1.34, 3.733, 16.023], [6.338, 9.93, 14.574], [2.11, 8.688, 12.416], [1.118, 2.426, 15.681], [2.673, 8.912, 15.336], [6.652, 10.084, 18.058], [3.924, 3.32, 15.533], [6.824, 7.367, 15.866], [9.93, 8.108, 16.252], [5.672, 5.337, 14.747], [9.079, 5.241, 17.247], [5.913, 4.062, 14.392], [8.191, 3.648, 15.497], [7.234, 8.079, 19.539]]}, "run_times": ["melt and quench of 2 cells with the learned potential PET-MAD, 64 runs (162 atoms): 2,868 to 6,389 s each on 4 vCPUs (AMD EPYC).", "r²SCAN relaxation, 128 runs (162 atoms): 114 to 1,656 s each on 16 vCPUs (AMD EPYC, Intel Xeon).", "HSE06 single point, 4 runs (162 atoms): 556 to 766 s each on 16 vCPUs (AMD EPYC, Intel Xeon)."]}